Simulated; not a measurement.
{"formula": "SrPd3O4", "space_group": "Pm-3n", "property": "Seebeck coefficient against doping and temperature", "of": {"carriers": "electrons"}, "method": {"name": "Boltzmann equation at a constant relaxation time, on r²SCAN's bands with spin–orbit coupling", "program": "The DFT code and BoltzTraP2 26.3.1", "known_error": "In our tests on six undoped semimetals at 300 K, it had the wrong sign in four, and missed the measured coefficients by 9 to 177 μV/K. In later tests with the DFT code on ScAs and WSi₂, whose bands overlap by over 1 eV, it had the right signs, and missed their small coefficients by up to 7 μV/K. In our tests on 18 doped crystals with gaps under 1 eV in r²SCAN, it missed 76 measured coefficients by 24 μV/K in the median, and nine in ten by under 100."}, "notes": ["BoltzTraP2 interpolated the bands from 155 k-points that symmetry leaves distinct, and misses further points near the edges by about 3 meV.", "Each mass is that of one parabolic band with as many electrons and the same conductivity or Seebeck coefficient. Those are of the electrons alone, and count the undoped crystal's own among them.", "While one sign of carrier conducts, the coefficient depends on how the relaxation time changes with energy, and not on its length. The second set of values has scattering in proportion to the density of states, which in doped crystals missed measurements by more, nearly always falling short, and sometimes had the wrong sign. Among undoped semimetals it had the measured sign in CoSi, NbP, NbAs, TaAs and ScAs, but on r²SCAN's bands not in Fe₂VAl.", "Doping only moves the Fermi level in the static crystal's bands, which is crude at 10²¹ per cm³. Phonon drag and polarons are left out, and whether the crystal can be so doped or so heated isn't calculated."], "caution": "Some of these results are doubtful; see the notes after them.", "structure": {"cell": {"a": 5.844}, "sites": [["Sr", "2a", 0, 0, 0], ["Pd", "6c", 0.25, 0, 0.5], ["O", "8e", 0.25, 0.25, 0.25]], "relaxed_in": "r²SCAN", "starting_structure": "a measured one from the Crystallography Open Database"}, "values": {"net_doping_per_cm3": [1e+18, 1e+19, 1e+20, 1e+21], "seebeck_coefficient_microvolt_per_K": {"300 K": [-12, -14, -36, -55], "600 K": [17, 16, 4, -57], "900 K": [23, 23, 15, -41]}, "seebeck_coefficient_with_scattering_by_density_of_states_microvolt_per_K": {"300 K": [4, 2, -19, -95], "600 K": [-46, -47, -57, -93], "900 K": [-63, -64, -68, -80]}, "conductivity_over_relaxation_time_1e18_per_ohm_m_s": {"300 K": [13, 13, 14, 29], "600 K": [24, 24, 24, 33], "900 K": [34, 34, 34, 38]}, "undoped_seebeck_coefficient_microvolt_per_K": {"300 K": -11, "600 K": 17, "900 K": 23}, "undoped_seebeck_coefficient_with_scattering_by_density_of_states_microvolt_per_K": {"300 K": 4, "600 K": -46, "900 K": -63}, "undoped_conductivity_over_relaxation_time_1e18_per_ohm_m_s": {"300 K": 13, "600 K": 24, "900 K": 34}, "undoped_carriers_of_each_sign_per_cm3": {"300 K": 1.9e+20, "600 K": 3.9e+20, "900 K": 6.2e+20}, "fermi_level_above_the_conduction_band_bottom_eV": {"300 K": [0.01, 0.01, 0.02, 0.1], "600 K": [0.01, 0.01, 0.02, 0.11], "900 K": [0.02, 0.02, 0.03, 0.12]}, "conductivity_mass_in_electron_masses": {"300 K": [0.79, 0.79, 0.81, 0.99], "600 K": [0.95, 0.95, 0.96, 1.0], "900 K": [1.0, 1.0, 1.0, 1.1]}, "seebeck_mass_in_electron_masses": {"300 K": [3.1, 3.1, 3.0, 2.2], "600 K": [2.2, 2.2, 2.2, 1.8], "900 K": [1.8, 1.8, 1.7, 1.5]}, "highest_power_factor_over_relaxation_time_1e10_W_per_m_K2_s": {"300 K": 11, "600 K": 11, "900 K": 6.3}, "doping_at_that_power_factor_per_cm3": {"300 K": 7e+20, "600 K": 1e+21, "900 K": 1e+21}, "seebeck_coefficient_at_that_power_factor_microvolt_per_K": {"300 K": -70, "600 K": -57, "900 K": -41}, "overlap_of_these_bands_eV": 0.06}, "ground_state": {"method": "r²SCAN", "program": "dft", "energy_above_hull_meV_per_atom": 0, "magnetic_order": "none"}, "notes_on_the_results": {"notes": ["The undoped crystal's own electrons and holes change the coefficient by 10 μV/K or more up to 10²⁰ per cm³ at 300 K, up to 10²¹ at 600 K and up to 10²¹ at 900 K, and the second set's often at heavier doping and lower temperature too. Those values, of which some even have their sign reversed, hang on the overlap, and on giving electrons and holes the same relaxation time. r²SCAN can close a real gap.", "The bands have an overlap of 0.06 eV, against an overlap of 0.10 eV without spin–orbit coupling. A narrow gap or an overlap can change much with the method, and these results with it.", "Within 0.3 eV of their bottom, the conduction bands have minima at a point near k = (0.15, 0.15, 0.15) (8 valleys) and at a point near k = (0.32, 0, 0) (6 valleys, 0.03 eV higher). Here k is in the reciprocal axes of the conventional cell. Valleys with a barrier of under 15 meV between them count as one.", "If the real crystal has a gap, even HSE06 may leave it too narrow or closed, since the structure was relaxed without one, which can move the bonds that set it.", "The undoped values hang on the overlap, and the coefficient above all on the assumption that electrons and holes have the same relaxation time. At 300, 600 and 900 K the two sets disagree even in its sign, so the bands alone don't settle it.", "The highest power factor is sought among the dopings of 10¹⁷ to 10²¹ per cm³ that give the coefficient the carriers' own sign, and leave the Fermi level within 0.5 eV of the overlap. At 600 and 900 K it is still rising at one of those limits. At 300, 600 and 900 K its coefficient is under 100 μV/K in size, so the carriers' own conduction of heat would leave a poor thermoelectric.", "The remaining notes are on the crystal's structure and ground state.", "The ground state's bands, in r²SCAN, touch or overlap only slightly, and that functional can close a real gap."]}, "run_times": {"this_property": ["r²SCAN+SOC single point with band energies, 3 runs (16 atoms, 256 k-points): from 19 s (bands at 19 k-points) to 34 s (bands at 99 k-points) on 16 vCPUs (AMD EPYC), summing to 81 s.", "BoltzTraP2, band interpolation and Boltzmann transport (16 atoms, 15 bands, 155 irreducible k-points): 6 s on 4 vCPUs (AMD EPYC).", "BoltzTraP2, band interpolation and search for valleys (16 atoms, 15 bands, 155 irreducible k-points): 3 s on 4 vCPUs (AMD EPYC).", "Together these used 22 vCPU-minutes."]}}